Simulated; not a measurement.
{"fragment": "OBO", "formula": "BO2", "face": "Ru(0001)", "about": "Part of a survey of atoms and small clusters of C, B, Si and P, some with N or O, which a precursor or co-reactant might leave in the thermal atomic layer deposition of Ru on itself. The slab was cut from the crystal at rev-vdW-DF2's lattice (a = 2.711, c = 4.276 Å), and is 6.4 Å thick, with its lowest 50% of atoms held. In rev-vdW-DF2's tests of this slab with Cl, CO and an adatom, a finer k-mesh than the energies' moved an energy of adsorption by up to 0.01 eV (0.5%), a wider cell (where the site was the same) by 0.01 eV (0.6%), and more held layers by 0.07 eV (3.3%), where the percentages are of those energies' mean size.", "method": "Plane-wave PAW DFT. rev-vdW-DF2 made the structures and vibrations, from starts that learned potentials proposed, and r²SCAN+rVV10, optB88-vdW and RPBE are single points on those structures. optB88-vdW is close kin to rev-vdW-DF2, so their agreement shows little, and RPBE has no dispersion, so it binds large fragments too weakly. A star marks what is adsorbed. Each fragment is alone in its cell on a clean face, where a film that grows is crowded and rough. Energies are electronic, with no zero-point energy unless they say so. The slab is Ru64, with its lowest 32 atoms held, in a cell of 1.02 nm² by 22.5 Å, with a dipole correction. Its k-mesh is 2×2 shifted for structures and 3×3 shifted for energies, which are extrapolated from a Gaussian smearing of 0.2 eV. Each energy had a search for lower electronic states. rev-vdW-DF2's also tested for a magnet, and the other methods have spin only where it found one. Free molecules and solids were relaxed in rev-vdW-DF2 too, in cells and meshes of their own, and each method has one cutoff for them and the slab. Atoms count as bonded within 1.22 times the sum of their covalent radii plus 0.1 Å, and hollows of different stacking aren't told apart. Wavenumbers are with the slab held still, so by the reduced mass the stretch of a bond to one of its atoms is too low, by up to about half where that atom is much the lighter.", "search": "The learned potential PET-MAD relaxed 112 starts, which were made by docking it at random sites. It then tried 64 changes to the lowest. Another learned potential relaxed 144 more starts. DFT relaxed 3 of the proposed structures.", "known_errors": ["Against 9 binding energies of H, O and small molecules on Ru, Rh and Ir, derived from measurements, the mean absolute error was 0.33 eV (29% of the mean size) in rev-vdW-DF2, 0.49 (43%) in r²SCAN+rVV10, 0.33 (29%) in optB88-vdW and 0.29 (25%) in RPBE. In rev-vdW-DF2, all of them were too strong. RPBE's error is mostly that of NH₃ and two alkanes, which it binds too weakly or not at all. In rev-vdW-DF2, 7 differences between them of over 0.2 eV (0.61 on average) were 25% off, and 100% had the right sign. So rev-vdW-DF2 missed our pass mark (0.2 eV and 25%, with differences under 50% off and 85% right in sign). Trends between faces are barely tested. No measured case had a halogen, a precursor or a large ligand, or was on Mo or a compound.", "No measured case had B, Si, P, a bare cluster or a C–C scission, and the error in an energy of formation grows with each atom.", "A random 75 early fragments were searched again, about three times as hard and from another seed. In rev-vdW-DF2 that found a state over 0.1 eV lower (3% of a mean formation energy) in 6 of them, by at most 0.8 eV. The larger ones among them had had about 50 to 65 starts on PET-MAD, where later ones have 112."], "formation_energy_eV": {"reaction": "2 H2O(g) + BH3(g) → OBO* + 3.5 H2(g)", "rev-vdW-DF2": -2.87, "r²SCAN+rVV10": -2.99, "optB88-vdW": -2.97, "RPBE": -2.03, "range": "0.96 eV, 35% of their mean size (0.12 eV without RPBE)", "signs": "agree"}, "in_rev-vdW-DF2": {"bonded": "O to 1 Ru (×2); B to 2 Ru", "bonds_to_the_slab_Å": {"O1–Ru(s)": [2.14], "B2–Ru(s)": [2.46, 2.46], "O3–Ru(s)": [2.14]}, "own_bonds_Å": {"O1–B2": 1.29, "B2–O3": 1.29}, "bader_charge_e": -0.65, "bader_charges_e": {"O1": -1.39, "B2": 2.14, "O3": -1.39}, "work_function_eV": {"clean": 5.3, "with_it": 5.53}, "d_band_centre_of_the_bonded_atoms_when_clean_eV": -1.46, "largest_move_of_a_slab_atom_Å": 0.06, "wavenumbers_cm-1": "77 97 137 233 317 403 486 968 1757", "poses_and_their_eV_above_it_on_the_structures_mesh": [["O to 1 Ru (×2); B to 2 Ru", 0.0], ["O to 2 Ru; B to 3 Ru; O to 1 Ru", 0.07], ["O to 2 Ru; B to 3 Ru; O to 1 Ru", 0.14]], "structure_Å": "O1 0.00 0.00 2.17; B2 0.63 -1.12 2.06; O3 1.26 -2.24 2.17; Ru(s) -0.07 0.08 0.03; Ru(s) 1.32 -2.34 0.03"}, "run_times": ["a search for a fragment's poses with the learned potential PET-MAD (67 atoms): 456 s on 16 vCPUs (Intel Xeon).", "relaxations with a learned potential, and not DFT (67 atoms): 11 s on one shared H100.", "rev-vdW-DF2 relaxation of a slab, 4 runs (64 to 67 atoms): 29 to 55 s each on 16 vCPUs (AMD EPYC).", "rev-vdW-DF2 single point on a slab, with a search for lower electronic states, 4 runs (64 to 67 atoms): 16 to 735 s each on 16 vCPUs (AMD EPYC, Intel Xeon).", "r²SCAN+rVV10 single point on a slab, with a search for lower electronic states, 2 runs (64 to 67 atoms): 130 to 199 s each on 16 vCPUs (AMD EPYC, Intel Xeon).", "optB88-vdW single point on a slab, with a search for lower electronic states, 2 runs (64 to 67 atoms): 32 to 213 s each on 16 vCPUs (AMD EPYC, Intel Xeon).", "RPBE single point on a slab, with a search for lower electronic states, 2 runs (64 to 67 atoms): 24 to 51 s each on 16 vCPUs (AMD EPYC, Intel Xeon).", "rev-vdW-DF2 force constants of an adsorbate by finite differences in the DFT code (67 atoms): 686 s on 16 vCPUs (Intel Xeon)."]}